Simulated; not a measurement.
{"formula": "HfP2S6", "space_group": "Fdd2", "property": "dielectric response", "method": {"name": "r²SCAN perturbation theory for the field, and r²SCAN+rVV10 finite displacements for the vibrations, at 0 K", "program": "dft", "known_error": "In our tests against measurements, in r²SCAN, electronic permittivities under 5, in transition metals' compounds, were typically 10% off (4 crystals), and static ones under 20 were 4% off (85, mostly measured at room temperature)."}, "notes": ["The indices and the reflectance, at normal incidence, hold well below the gap and above the vibrations, and the polarisability is by Clausius and Mossotti's relation. A single permittivity is a mean over directions, and the single index and the reflectance follow from the mean electronic permittivity. The principal indices are listed lowest first, and the birefringence is their spread.", "Tensors have x along a and y in the plane of a and b, and a Born tensor is that of the atom at its site's listed position, with a row for each direction of the field. An element's sites are numbered in the structure's order.", "The listed frequencies are harmonic, at Γ and transverse, with each degenerate set given once. Stability away from Γ wasn't calculated.", "The static permittivity is for a cell that keeps its shape, so it leaves out any part from a piezoelectric strain.", "The values leave out spin–orbit coupling.", "The remaining notes are on the crystal's structure and ground state.", "The gap in r²SCAN+rVV10 is typically 20 to 30% too narrow, by our tests."], "caution": "Some of these results are doubtful; see the notes after them.", "structure": {"cell": {"a": 7.678, "b": 11.352, "c": 21.563}, "sites": [["Hf", "8a", 0, 0, 0], ["P", "16b", 0.1121, 0.0615, 0.1615], ["S", "16b", 0.0137, 0.2226, 0.9858], ["S", "16b", 0.0091, 0.2254, 0.1694], ["S", "16b", 0.012, 0.2726, 0.331]], "relaxed_in": "r²SCAN+rVV10", "starting_structure": "a calculated one from the Materials Project"}, "values": {"static_permittivity": 7.57, "electronic_permittivity": 4.79, "ionic_permittivity": 2.79, "refractive_index": 2.19, "principal_refractive_indices": [1.998, 2.167, 2.38], "birefringence": 0.382, "reflectance_below_the_gap": 0.139, "electronic_polarisability_Å3_per_formula_unit": 31.3, "static_permittivity_tensor": [[5.42, 0, 0], [0, 7.35, 0], [0, 0, 9.94]], "electronic_permittivity_tensor": [[3.99, 0, 0], [0, 4.7, 0], [0, 0, 5.67]], "born_charges_e": [{"site": "Hf", "mean": 4.24, "tensor": [[3.09, -1.22, 0], [-0.88, 4.17, 0], [0, 0, 5.45]]}, {"site": "P", "mean": 2.18, "tensor": [[1.15, 0.5, 0.91], [0.3, 2.07, 1.18], [-0.64, 1.21, 3.32]]}, {"site": "S1", "mean": -1.35, "tensor": [[-0.84, 0.47, -0.75], [0.44, -1.73, 0.54], [-0.6, 0.57, -1.48]]}, {"site": "S2", "mean": -1.37, "tensor": [[-0.89, -0.5, -0.64], [-0.34, -1.75, -0.76], [-0.43, -0.82, -1.47]]}, {"site": "S3", "mean": -1.58, "tensor": [[-0.97, 0.16, 0.31], [0.3, -0.68, -0.38], [0.34, -0.48, -3.1]]}], "infrared_active_frequencies_cm-1": [29, 45, 66, 76, 81, 88, 90, 111, 117, 132, 140, 148, 153, 187, 209, 211, 213, 225, 225, 256, 264, 270, 282, 295, 296, 311, 311, 334, 391, 448, 448, 554, 571, 572, 580, 596, 601, 601], "permittivity_that_each_adds": [0.01, 0.0, 0.0, 0.07, 0.05, 0.03, 0.0, 0.03, 0.29, 0.02, 0.47, 0.01, 0.02, 0.08, 0.0, 0.0, 0.02, 0.06, 0.07, 0.36, 0.01, 0.1, 0.2, 0.27, 0.14, 0.03, 0.03, 0.0, 0.04, 0.02, 0.02, 0.09, 0.05, 0.01, 0.12, 0.04, 0.01, 0.02], "other_optical_frequencies_cm-1": [86, 115, 129, 140, 191, 198, 275, 302, 320, 395, 564, 596, 620], "highest_polar_longitudinal_frequency_cm-1": 619}, "ground_state": {"method": "r²SCAN+rVV10", "program": "dft", "energy_above_hull_meV_per_atom": 0, "magnetic_order": "none"}, "notes_on_the_results": {"notes": ["Of the 2.79 that the ions add to the mean permittivity, 0.47 comes from the vibration at 140 cm⁻¹ (kinetic energy 54% S and 41% Hf), 0.36 from that at 256 cm⁻¹ (94% S) and 0.29 from that at 117 cm⁻¹ (44% S, 42% Hf and 14% P). The polar vibrations' mean frequency, weighted by what each adds and taken over inverse squares, is 181 cm⁻¹. That leaves out those under 81 cm⁻¹, which together add only 0.09.", "The lowest optical vibration's kinetic energy is 57% S, 30% Hf and 13% P, and the highest one's 62% P and 38% S.", "The stiffness against its softest strain is too small, or too uncertain, to tell whether the structure is mechanically stable."]}, "run_times": {"this_property": ["r²SCAN+rVV10 finite-difference Γ-point phonons with their ground state (18 atoms, 32 k-points): 2.0 min on 16 vCPUs (AMD EPYC).", "r²SCAN DFPT permittivity and Born charges with their ground state (18 atoms, 32 k-points, 32-point k-mesh for the density and further k-points of its own for the field's response): 76 s on 4 vCPUs (Intel Xeon Platinum 8488C).", "Together these used 38 vCPU-minutes."]}}